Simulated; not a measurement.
{"material": "amorphous Ti₆₀Si₄₀", "nominal_atomic_percent": {"Si": 40, "Ti": 60}, "how_its_cells_were_made": "The learned potential PET-MAD-S 1.6 cooled 6 melts of about 100 atoms (starting temperature 2100 to 2300 K) at 23 to 26 K/ps, with its pressure corrected to DFT's, to 45% of their starting temperature, and then to 300 K in a few ps. VASP, in r²SCAN at one k-point, without spin, then relaxed each glass's atoms and volume at 0 K. So fast a quench leaves more disorder than a real glass has, and the composition may really crystallise or unmix.", "cell": "Number 1 of 6. One cell's values scatter about the glass's.", "atoms_in_the_cell": {"Si": 40, "Ti": 60}, "structure": {"method": "A learned potential's quench, relaxed in r²SCAN by VASP.", "cubic_cell_side_angstrom": 11.588, "positions_angstrom": {"Si": [[6.19, 6.34, 4.99], [2.05, 1.99, 7.99], [6.94, 10.74, 9.02], [0.94, 2.45, 0.49], [6.37, 8.64, 7.94], [4.94, 5.55, 6.91], [9.56, 7.31, 8.79], [5.95, 2.42, 3.16], [7.94, 11.07, 5.22], [9.86, 2.01, 3.45], [5.64, 4.21, 10.17], [11.23, 10.7, 11.45], [0.33, 4.81, 7.31], [3.16, 10.27, 6.53], [3.09, 7.74, 9.16], [1.01, 5.99, 5.13], [3.14, 0.55, 3.3], [1.91, 9.46, 2.82], [5.71, 8.23, 0.24], [7.77, 5.88, 9.73], [11.18, 9.67, 6.39], [3.41, 11.55, 10.98], [0.62, 7.22, 0.4], [1.34, 8.57, 7.8], [7.47, 1.44, 0.43], [5.62, 1.74, 6.94], [4.11, 5.42, 1.74], [11.13, 4.91, 11.1], [8.65, 5.62, 1.97], [3.14, 5.3, 9.9], [9.01, 3.39, 6.74], [1.31, 4.5, 3.36], [6.01, 10.03, 2.55], [9.14, 9.6, 0.31], [10.92, 11.45, 2.95], [0.83, 1.66, 5.8], [8.77, 7.41, 5.0], [8.57, 2.58, 9.05], [10.3, 11.41, 8.02], [10.58, 2.6, 10.38]], "Ti": [[10.25, 0.48, 5.5], [4.72, 9.54, 9.84], [3.35, 1.15, 5.82], [5.04, 0.7, 1.44], [5.19, 3.64, 5.3], [8.11, 3.14, 2.2], [3.32, 7.23, 0.04], [2.09, 6.97, 2.53], [1.63, 8.41, 5.2], [8.25, 11.43, 2.62], [5.35, 6.61, 9.19], [6.56, 5.91, 0.4], [11.03, 2.25, 7.83], [3.8, 9.73, 1.14], [4.37, 8.01, 6.61], [6.22, 4.95, 2.95], [10.91, 9.35, 9.27], [0.58, 6.64, 9.47], [5.52, 3.31, 0.86], [8.05, 0.89, 7.4], [9.63, 6.9, 11.47], [9.89, 9.46, 4.26], [3.29, 2.53, 10.83], [1.86, 4.82, 0.64], [6.64, 8.93, 4.86], [10.93, 3.77, 5.06], [5.64, 0.4, 4.41], [6.13, 1.63, 9.71], [8.71, 9.45, 7.2], [1.15, 10.99, 4.66], [11.22, 9.11, 1.84], [10.74, 4.07, 1.91], [9.9, 4.76, 8.8], [0.8, 0.8, 10.0], [2.46, 6.16, 7.31], [9.03, 0.22, 10.17], [3.98, 9.8, 4.21], [7.75, 2.15, 4.97], [1.59, 0.04, 1.3], [3.82, 0.3, 8.53], [7.96, 8.13, 2.2], [4.98, 7.63, 2.74], [8.48, 3.87, 11.26], [6.71, 10.63, 0.07], [3.62, 5.9, 4.58], [4.11, 3.47, 8.18], [0.87, 1.97, 3.25], [5.7, 10.76, 6.75], [1.17, 11.25, 7.53], [8.42, 4.92, 4.61], [3.54, 3.1, 2.94], [1.19, 3.77, 9.5], [7.66, 8.46, 10.15], [10.84, 7.13, 6.6], [10.7, 6.66, 3.3], [7.6, 6.58, 7.18], [1.78, 9.51, 10.49], [10.22, 1.32, 0.97], [6.82, 3.97, 7.85], [2.23, 3.74, 5.81]]}}, "density": {"method": "The volume that VASP's r²SCAN gave after the learned potential's quench.", "known_error": "Against 31 measured amorphous metals it was 3% high on average, and its root-mean-square error in a change was 9%.", "g_per_cm3": 4.26}, "resistivity": {"method": "Calculated by the Kubo–Greenwood formula, in r²SCAN without spin, by our plane-wave PAW DFT code, at 500 eV on a shifted 3×3×3 mesh. The formula's delta function is broadened to a half-width of 0.1 eV at 1/e of its height. The conductivity is averaged over the axes. The structure is VASP's relaxed one, with no thermal motion, so the temperature enters only by the Fermi function. Spin–orbit coupling, localisation beyond the cell, and a real sample's impurities, voids and surfaces are left out.", "known_error": "It narrowly missed our bar on 93 measured amorphous metals with under 40% of Mn, Fe and Co. It was about 10% low on average, and the root-mean-square error of the logarithm was 26% (32% among films), against 53% for one constant. By a split made afterwards, the 71 that are based on transition metals give 21% against 28%, with 83% of clearly different pairs in the right order, where our bar is 85%. All ten that measure over 300 µΩ cm came out at 0.4 to 0.7 of that. Only one of the 93 held nitrogen, and none was a boride or phosphide of an early transition metal.", "cautions": ["Some of these results are doubtful; see the notes after them."], "at_300_k_microohm_cm": 225.0, "at_other_broadenings_microohm_cm": {"0.05 eV": 250.0, "0.2 eV": 214.0, "0.4 eV": 206.0}, "notes_on_the_results": {"cautions": ["In this cell, the program found no broadening at which the conductivity is level at 300 K.", "The ten checked alloys that were calculated at over 200 µΩ cm came out at 0.5 to 1.4 of their measured values, and mostly too low."]}}, "density_of_states": {"method": "Our sums over the same levels, in r²SCAN without spin, by our plane-wave PAW DFT code, each broadened by exp(−x²/s²) with s = 0.15 eV, and counting both spins.", "known_error": "It wasn't checked against measurements. A measured Sommerfeld coefficient is larger than the bare one, by the electrons' coupling to vibrations and spins.", "at_the_fermi_level_per_ev_and_atom": 0.74}, "run_times": ["r²SCAN ground state and Kubo–Greenwood sums in our DFT code (100 atoms): 155 s on 16 vCPUs (AMD EPYC)."]}